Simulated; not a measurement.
{"series": "adsorption of a growth species, as the reaction changes (crystal: InP; face: (110); cover: none)", "what_changes": "the reaction", "about": "These values are gathered from the members' own records, and the series may have further members that aren't given here. A pair of members is compared in the methods that have both. The methods disagree on it if two put it in opposite orders, each by more than any stated margin, and it's otherwise too close to tell if one is within that margin. Signs are counted likewise. A percentage is null where the mean size is within the margin. Agreement between methods doesn't show that they're right.", "quantities": [{"quantity": "the adsorption energy, in eV", "methods_and_checks": ["Plane-wave PAW DFT on slabs in the DFT code, with no zero-point terms. A learned potential proposed the structures, r²SCAN+rVV10 converged them, and any other method is a single point on those. This sort of step hasn't been checked against measurements. Where 17 of our saddles' energies from the gas were set against experiments, mostly for small molecules on silicon and metals, r²SCAN+rVV10 was off by 0.38 eV on average (70% of their mean size), and too low in 16. On the same structures the error was 0.30 eV (55%) in rev-vdW-DF2, 0.28 eV (51%) in RPBE. RPBE has no dispersion term, so can put a state that dispersion binds, as it does a large adsorbed molecule, far too high. The methods' agreement is therefore also counted without it."], "members": [{"member": "As₂(g) → As₂*", "note": "Its own record lists a doubt. It opens a bond of the surface's as it binds.", "r²SCAN+rVV10": -1.47, "HSE06-D3(BJ)": -1.76, "rev-vdW-DF2": -1.38, "RPBE": -0.73, "ωB97M-V": -1.08}, {"member": "GaCH₃(g) → GaCH₃*", "r²SCAN+rVV10": -1.9, "HSE06-D3(BJ)": -1.9, "rev-vdW-DF2": -1.63, "RPBE": -1.16, "ωB97M-V": -1.53}, {"member": "InCH₃(g) → InCH₃*", "r²SCAN+rVV10": -1.97, "HSE06-D3(BJ)": -2.01, "rev-vdW-DF2": -1.67, "RPBE": -1.14, "ωB97M-V": -1.73}, {"member": "Sb₂(g) → Sb₂*", "note": "Its own record lists a doubt. It opens a bond of the surface's as it binds.", "r²SCAN+rVV10": -2.11, "HSE06-D3(BJ)": -2.53, "rev-vdW-DF2": -1.95, "RPBE": -1.2, "ωB97M-V": -1.98}], "agreement": {"margin": 0.03, "all methods but RPBE": {"on_each_member's_sign": {"agree": 4, "disagree": 0}, "on_each_pair's_order": {"agree": 6, "disagree": 0}}, "all methods": {"on_each_member's_sign": {"agree": 4, "disagree": 0}, "on_each_pair's_order": {"agree": 5, "disagree": 0, "too_close_to_tell": 1}}, "HSE06-D3(BJ) against r²SCAN+rVV10": {"on_each_member's_sign": {"agree": 4, "disagree": 0}, "on_each_pair's_order": {"agree": 6, "disagree": 0}, "mean_difference": -0.187, "mean_absolute_difference_as_percent_of_the_mean_size": 10.1, "mean_absolute_difference_in_changes_between_members_as_percent_of_their_mean_size": 75.9}, "rev-vdW-DF2 against r²SCAN+rVV10": {"on_each_member's_sign": {"agree": 4, "disagree": 0}, "on_each_pair's_order": {"agree": 6, "disagree": 0}, "mean_difference": 0.205, "mean_absolute_difference_as_percent_of_the_mean_size": 11.0, "mean_absolute_difference_in_changes_between_members_as_percent_of_their_mean_size": 37.2}, "ωB97M-V against r²SCAN+rVV10": {"on_each_member's_sign": {"agree": 4, "disagree": 0}, "on_each_pair's_order": {"agree": 6, "disagree": 0}, "mean_difference": 0.282, "mean_absolute_difference_as_percent_of_the_mean_size": 15.2, "mean_absolute_difference_in_changes_between_members_as_percent_of_their_mean_size": 45.7}, "RPBE against r²SCAN+rVV10": {"on_each_member's_sign": {"agree": 4, "disagree": 0}, "on_each_pair's_order": {"agree": 5, "disagree": 0, "too_close_to_tell": 1}, "mean_difference": 0.805, "mean_absolute_difference_as_percent_of_the_mean_size": 43.2, "mean_absolute_difference_in_changes_between_members_as_percent_of_their_mean_size": 30.2}}}]}